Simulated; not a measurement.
{"fragment": "CH3CCH2", "formula": "C3H5", "face": "θ-CuAl₂(101)", "about": "Part of a network of reactions for the thermal atomic layer deposition of CuAl2 on itself. The slab was cut from the crystal at rev-vdW-DF2's lattice (a = 6.044, c = 4.870 Å), and is 6.3 Å thick, with its lowest 42% of atoms held and Al and Cu outermost. In rev-vdW-DF2 its surface energy is 20% above that of the lowest face that was tried, (001), at chemical potentials midway between those of the film's equilibria with its two neighbouring solids. In rev-vdW-DF2's tests of this slab with Cl, CO and an adatom, a finer k-mesh than the energies' moved an energy of adsorption by up to 0.03 eV (2.5%), a wider cell (where the site was the same) by 0.01 eV (1.1%), and more held layers by 0.11 eV (10.4%), where the percentages are of those energies' mean size. By rev-vdW-DF2's static energies this ending would take up more Al even at the film's Al-poor limit, so a lone fragment here binds to a face that would probably be partly covered. The film is taken to be this form of the crystal, though it may grow in another, or be amorphous.", "method": "Plane-wave PAW DFT. rev-vdW-DF2 made the structures and vibrations, from starts that learned potentials proposed, and r²SCAN+rVV10, optB88-vdW and RPBE are single points on those structures. optB88-vdW is close kin to rev-vdW-DF2, so their agreement shows little, and RPBE has no dispersion, so it binds large fragments too weakly. A star marks what is adsorbed. Each fragment is alone in its cell on a clean face, where a film that grows is crowded and rough. Energies are electronic, with no zero-point energy unless they say so. The slab is Al48Cu24, with its lowest 30 atoms held, in a cell of 1.41 nm² by 22.5 Å, with a dipole correction. Its k-mesh is 2×2 shifted for structures and 3×3 shifted for energies, which are extrapolated from a Gaussian smearing of 0.2 eV. Each energy had a search for lower electronic states. rev-vdW-DF2's also tested for a magnet, and the other methods have spin only where it found one. Free molecules and solids were relaxed in rev-vdW-DF2 too, in cells and meshes of their own, and each method has one cutoff for them and the slab. Atoms count as bonded within 1.22 times the sum of their covalent radii plus 0.1 Å, and hollows of different stacking aren't told apart. Wavenumbers are with the slab held still, so by the reduced mass the stretch of a bond to one of its atoms is too low, by up to about half where that atom is much the lighter.", "search": "The learned potential PET-MAD relaxed 112 starts, which were made by docking it at random sites. It then tried 64 changes to the lowest. Another learned potential relaxed 144 more starts. DFT relaxed 4 of the proposed structures.", "known_errors": ["Against 9 binding energies of H, O and small molecules on Ru, Rh and Ir, derived from measurements, the mean absolute error was 0.33 eV (29% of the mean size) in rev-vdW-DF2, 0.49 (43%) in r²SCAN+rVV10, 0.33 (29%) in optB88-vdW and 0.29 (25%) in RPBE. In rev-vdW-DF2, all of them were too strong. RPBE's error is mostly that of NH₃ and two alkanes, which it binds too weakly or not at all. In rev-vdW-DF2, 7 differences between them of over 0.2 eV (0.61 on average) were 25% off, and 100% had the right sign. So rev-vdW-DF2 missed our pass mark (0.2 eV and 25%, with differences under 50% off and 85% right in sign). Trends between faces are barely tested. No measured case had a halogen, a precursor or a large ligand, or was on Mo or a compound.", "A random 75 early fragments were searched again, about three times as hard and from another seed. In rev-vdW-DF2 that found a state over 0.1 eV lower (3% of a mean formation energy) in 6 of them, by at most 0.8 eV. The larger ones among them had had about 50 to 65 starts on PET-MAD, where later ones have 112."], "formation_energy_eV": {"reaction": "3 CH4(g) → CH3CCH2* + 3.5 H2(g)", "rev-vdW-DF2": 2.54, "r²SCAN+rVV10": 2.7, "optB88-vdW": 2.48, "RPBE": 3.44, "range": "0.96 eV, 34% of their mean size (0.22 eV without RPBE)", "signs": "agree"}, "in_rev-vdW-DF2": {"bonded": "C to 1 Cu; C to 1 Al and 1 Cu", "bonds_to_the_slab_Å": {"C1–Cu(s)": [2.23], "C4–Al(s)": [1.99], "C4–Cu(s)": [2.23]}, "own_bonds_Å": {"C1–H2": 1.1, "C1–H3": 1.09, "C1–C4": 1.38, "C4–C5": 1.51, "C5–H6": 1.1, "C5–H7": 1.1, "C5–H8": 1.1}, "bader_charge_e": -0.76, "bader_charges_e": {"C1": -0.14, "H2": 0.03, "H3": 0.02, "C4": -0.69, "C5": 0.01, "H6": -0.01, "H7": 0.0, "H8": 0.02}, "work_function_eV": {"clean": 4.6, "with_it": 4.34}, "d_band_centre_of_the_bonded_atoms_when_clean_eV": -3.3, "largest_move_of_a_slab_atom_Å": 0.19, "wavenumbers_cm-1": "82 114 169 202 223 263 390 488 717 893 901 975 996 1151 1341 1348 1417 1428 1485 2903 2959 2972 2975 3055", "poses_and_their_eV_above_it_on_the_structures_mesh": [["C to 1 Cu; C to 1 Al and 1 Cu", 0.0], ["C to 1 Cu; C to 1 Al and 1 Cu", 0.07], ["C to 1 Al and 1 Cu (×2)", 0.65]], "structure_Å": "C1 0.00 0.00 1.78; H2 0.47 -0.58 2.58; H3 -0.95 -0.40 1.41; C4 0.43 1.27 1.47; C5 1.52 1.90 2.30; H6 2.14 2.62 1.74; H7 2.18 1.15 2.76; H8 1.04 2.48 3.12; Cu(s) 1.07 -0.08 -0.18; Al(s) -0.42 2.24 -0.05"}, "run_times": ["a search for a fragment's poses with the learned potential PET-MAD (80 atoms): 477 s on 16 vCPUs (Intel Xeon).", "relaxations with a learned potential, and not DFT (80 atoms): 34 s on one shared H100.", "rev-vdW-DF2 relaxation of a slab, 5 runs (72 to 80 atoms): 53 to 142 s each on 16 vCPUs (AMD EPYC, Intel Xeon).", "rev-vdW-DF2 single point on a slab, with a search for lower electronic states, 3 runs (72 to 80 atoms): 18 to 742 s each on 16 vCPUs (AMD EPYC, Intel Xeon).", "r²SCAN+rVV10 single point on a slab, with a search for lower electronic states, 2 runs (72 to 80 atoms): 128 to 152 s each on 16 vCPUs (AMD EPYC, Intel Xeon).", "optB88-vdW single point on a slab, with a search for lower electronic states, 2 runs (72 to 80 atoms): 28 to 151 s each on 16 vCPUs (AMD EPYC, Intel Xeon).", "RPBE single point on a slab, with a search for lower electronic states, 2 runs (72 to 80 atoms): 21 to 41 s each on 16 vCPUs (AMD EPYC).", "rev-vdW-DF2 force constants of an adsorbate by finite differences in the DFT code, 2 runs (80 atoms): 364 to 1,088 s each on 16 vCPUs (AMD EPYC, Intel Xeon)."]}